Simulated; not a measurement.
{"formula": "Y3Cu2Ag", "space_group": "P4/mmm", "property": "relaxed structure and formation energy", "method": {"name": "r²SCAN", "program": "dft", "known_error": "On alloys and other crystals with few anions or none in our tests, it missed measured formation enthalpies by 0.05 eV per atom and volumes by 1.5% on average. Its competing phases and elements may have used any of our builds. Put on one zero, their energies agreed within 0.13 meV per atom in nine of ten, but about one magnetic run in fifty ended in another state."}, "notes": ["A learned potential took the relaxation's first steps, and DFT finished it. No distortion of lower symmetry was looked for, except any that an order of spins or orbitals brings, so the crystal may be unstable against one.", "The hull is built from a list of measured and predicted phases of these elements, in the same method. Most of those were relaxed by a learned potential and then loosely by DFT, which in a few left the potential's cell as it was.", "In our tests the cohesive energies of 22 transition metals missed by 0.4 eV per atom on average, and a compound carries its elements' errors in proportion.", "The states at the Fermi level are averaged over about 0.1 eV.", "A label such as Y1 counts that element's sites, in the structure's order.", "The formation energy is relative to hcp Y (ferromagnetic in r²SCAN, unlike the real metal; the moments lower that metal by about 40 meV per Y atom), fcc Cu and fcc Ag.", "Our list of phases has no other structure of this formula, so none was compared."], "values": {"formation_energy_eV_per_atom": -0.252, "energy_above_hull_meV_per_atom": 17, "cohesive_energy_eV_per_atom": 4.09, "band_gap_eV": 0.0, "states_at_fermi_level_per_eV_per_atom": 0.55, "unenhanced_sommerfeld_coefficient_mJ_per_K2_per_mol_of_atoms": 1.29, "density_g_per_cm3": 6.38, "volume_Å3_per_atom": 21.77, "magnetic_order": "none", "dimensions_of_bonding": 3, "is_polar": false, "nearest_neighbours_Å": {"Y–Cu": 3.0, "Y–Ag": 3.12}, "neighbours": {"Y1": "8 Cu at 3.02 Å and 6 Y (2 at 3.42 and 4 at 3.51 Å)", "Y2": "4 Cu at 3.00 Å, 4 Ag at 3.12 Å and 5 Y (1 at 3.42 and 4 at 3.51 Å)", "Cu": "8 Y (4 at 3.00 and 4 at 3.02 Å), 5 Cu (1 at 3.44 and 4 at 3.51 Å) and 1 Ag at 3.59 Å", "Ag": "8 Y at 3.12 Å, 4 Ag at 3.51 Å and 2 Cu at 3.59 Å"}, "lowest_mixture_of_other_formulas": [{"formula": "YCu", "space_group": "Pnma", "share_of_atoms": 0.667, "formation_energy_eV_per_atom": -0.242, "structure_is_from": "the Materials Project"}, {"formula": "YAg", "space_group": "Pm-3m", "share_of_atoms": 0.333, "formation_energy_eV_per_atom": -0.323, "structure_is_from": "the Materials Project"}], "energy_above_that_mixture_meV_per_atom": 17}, "structure": {"cell": {"a": 3.507, "c": 10.621}, "sites": [["Y", "1a", 0, 0, 0], ["Y", "2g", 0, 0, 0.3218], ["Cu", "2h", 0.5, 0.5, 0.162], ["Ag", "1d", 0.5, 0.5, 0.5]], "relaxed_in": "r²SCAN", "before_relaxation": {"source": "a calculated one from the Alexandria database", "space_group": "P4/mmm", "cell": {"a": 3.523, "c": 10.712}, "sites": [["Y", "1a", 0, 0, 0], ["Y", "2g", 0, 0, 0.3218], ["Cu", "2h", 0.5, 0.5, 0.1618], ["Ag", "1d", 0.5, 0.5, 0.5]]}}, "notes_on_the_results": {"notes": ["The relaxed crystal is itself among the listed phases, one from Alexandria.", "No lower state came from starting with parallel spins."]}, "run_times": {"relaxation_and_ground_state": ["The learned potential PET-MAD, first guess at the structure, which DFT may not use (6 atoms): 13 s on 4 vCPUs (AMD EPYC).", "r²SCAN single point, 5 runs (6 atoms): from 6 s (256 k-points, light settings) to 11 s (256 k-points, spin-polarised, light settings) on 4 vCPUs (AMD EPYC), summing to 42 s.", "r²SCAN relaxation (6 atoms, 288 k-points, 4 steps): 11 s on 4 vCPUs (AMD EPYC).", "r²SCAN single point with band energies (6 atoms, 324 k-points, bands at 164 k-points): 16 s on 4 vCPUs (AMD EPYC).", "Together these used 5.5 vCPU-minutes."]}}